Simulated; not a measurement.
{"material": "amorphous Hf₀.₆La₀.₄O₁.₈ on Ge", "family": "amorphous insulators on silicon, germanium and other cubic channels", "design": {"channel": "Ge", "host": "Hf", "guest": "La", "share": 0.4, "nitrogen": 0}, "what": "one periodic stack of amorphous Hf₀.₆La₀.₄O₁.₈ and Ge(001), with two interfaces", "formula": "Hf24La16Ge88O88", "method": "A stack is periodic, with two abrupt interfaces on Ge(001), and has no native oxide, interlayer, hydrogen or fixed charge. The insulator has just enough extra anions to take the electrons of the faces' cut bonds. The insulator was melted and quenched between the faces by the learned potential PET-MAD, with every mass set to 25 u, under restraints that keep the channel whole, its back bonds free of anions, the anions apart and the film unpolarised. Then r²SCAN relaxed it for up to about eight steps at one k-point, with the channel's inner planes held, and lined up the two sides by the potentials at their atoms. The insulator's edges are medians over 6 cells of the glass alone, which PET-MAD quenched and r²SCAN relaxed. They are from PBE0 with 1/ε∞ of exact exchange, in one snapshot of PET-MAD's zero-point and 300 K vibrations. The channel's edges are HSE06's at r²SCAN's lattice, with the valence edge raised as spin–orbit coupling raises r²SCAN's. The code is our DFT code, but for the channel's lattice and spin–orbit shift and the glass's ε∞, which are VASP's.", "check_against_measurements": {"summary": "This method failed its check, against internal photoemission from one group on 12 channels and photoemission from seven groups on silicon. Between channels, a change in the insulator's conduction edge over the channel's valence edge was 0.68 eV off (root mean square), where 0.5 was allowed and predicting no change gives 0.70. A change of insulator was 0.69 eV off for electrons, against 0.64, and 0.87 for holes, against 0.92. Without silica, both were about twice as far off as predicting no change. Against internal photoemission, the conduction edges of insulators other than silica lay 0.5 eV too low on silicon, on average, and 0.5 eV too high on germanium. Barriers for holes were 0.7 eV too high on average, and Al₂O₃'s and HfO₂'s on silicon 0.9 to 2.3 eV too high. Nine of the alloy channels weren't compared, SiGe among them. The channel's gap, which the barrier for electrons subtracts, is unchecked, as are the density, the permittivity and the bonds.", "properties": {}}, "caveats": ["The potential feels no long-range field, and it sets where the ions near the interface end up, and so the interface's dipole. Melting eight pairs again in r²SCAN moved their mean barriers by up to 0.7 eV, and the standard errors leave that out.", "A stack has a gap if r²SCAN gives it over 0.3 eV at its one k-point. The others are averaged in, and the mean is unsound if they are the majority.", "By our own rule, a cell is partly crystallised if its cations' strongest Bragg peak is over half a perfect crystal's. Glassy ones have 0.15 to 0.4 of it, and some lie between.", "The hybrid's gaps of these glasses can miss those of real films by about 2 eV either way. Silica's is 9.9 eV against a measured 8.9 (Afanas'ev and Stesmans, 2000)."], "against_photoemission": "This very pair wasn't compared. In the check's Hf₂La₂O₇ on Ge, the insulator's conduction edge over the channel's valence edge is 0.71 eV above one group's measured value, and the barrier for holes is 0.65 eV below what follows from that group's gap of the insulator. This design may miss by another amount.", "this_stack": {"electron_barrier_ev": 2.879, "hole_barrier_ev": 2.339, "r2scan_gap_at_one_k_point_ev": 0.189}, "mean_of_all_stacks": {"electron_barrier_ev": 2.794, "hole_barrier_ev": 2.423, "percent_with_a_gap": 70.0}, "partly_crystallised": false, "strongest_bragg_peak_of_the_cations": 0.245, "mean_atom_of_the_channel_faces": {"bonds_to_insulator_anions": 2.0, "bonds_to_insulator_cations": 0.062, "bonds_along_the_face": 0.125, "share_with_under_four_bonds": 0.0}, "largest_force_left_ev_angstrom": 0.297, "quench_ps": 13.8, "structure_from_learned_potential": {"lattice_angstrom": [[11.361, 0.0, 0.0], [0.0, 11.361, 0.0], [0.0, 0.0, 30.87]], "sites_fractional": [["Ge", 0.0005, 0.9743, 0.4675], ["Ge", 0.2735, 0.2635, 0.4577], ["Ge", 0.9569, 0.4963, 0.4736], ["Ge", 0.2696, 0.7729, 0.4589], ["Ge", 0.4831, 0.988, 0.4649], ["Ge", 0.7662, 0.2755, 0.4593], ["Ge", 0.5011, 0.4732, 0.4662], ["Ge", 0.768, 0.7663, 0.465], ["Ge", 0.1155, 0.3853, 0.4238], ["Ge", 0.3818, 0.124, 0.4128], ["Ge", 0.1265, 0.8761, 0.413], ["Ge", 0.3873, 0.6232, 0.4203], ["Ge", 0.6286, 0.3772, 0.4118], ["Ge", 0.8861, 0.1249, 0.4212], ["Ge", 0.6276, 0.8781, 0.4189], ["Ge", 0.8716, 0.6251, 0.4165], ["Ge", 0.0044, 0.2529, 0.3723], ["Ge", 0.251, 0.0019, 0.368], ["Ge", 0.9996, 0.7475, 0.3692], ["Ge", 0.2491, 0.5029, 0.3734], ["Ge", 0.5037, 0.2503, 0.3674], ["Ge", 0.7535, 0.0049, 0.3721], ["Ge", 0.5041, 0.7506, 0.3711], ["Ge", 0.7508, 0.5045, 0.3679], ["Ge", 0.125, 0.125, 0.322], ["Ge", 0.375, 0.375, 0.322], ["Ge", 0.125, 0.625, 0.322], ["Ge", 0.375, 0.875, 0.322], ["Ge", 0.625, 0.125, 0.322], ["Ge", 0.875, 0.375, 0.322], ["Ge", 0.625, 0.625, 0.322], ["Ge", 0.875, 0.875, 0.322], ["Ge", 0.0, 0.0, 0.276], ["Ge", 0.25, 0.25, 0.276], ["Ge", 0.0, 0.5, 0.276], ["Ge", 0.25, 0.75, 0.276], ["Ge", 0.5, 0.0, 0.276], ["Ge", 0.75, 0.25, 0.276], ["Ge", 0.5, 0.5, 0.276], ["Ge", 0.75, 0.75, 0.276], ["Ge", 0.125, 0.375, 0.23], ["Ge", 0.375, 0.125, 0.23], ["Ge", 0.125, 0.875, 0.23], ["Ge", 0.375, 0.625, 0.23], ["Ge", 0.625, 0.375, 0.23], ["Ge", 0.875, 0.125, 0.23], ["Ge", 0.625, 0.875, 0.23], ["Ge", 0.875, 0.625, 0.23], ["Ge", 0.0, 0.25, 0.184], ["Ge", 0.25, 0.0, 0.184], ["Ge", 0.0, 0.75, 0.184], ["Ge", 0.25, 0.5, 0.184], ["Ge", 0.5, 0.25, 0.184], ["Ge", 0.75, 0.0, 0.184], ["Ge", 0.5, 0.75, 0.184], ["Ge", 0.75, 0.5, 0.184], ["Ge", 0.125, 0.125, 0.138], ["Ge", 0.375, 0.375, 0.138], ["Ge", 0.125, 0.625, 0.138], ["Ge", 0.375, 0.875, 0.138], ["Ge", 0.625, 0.125, 0.138], ["Ge", 0.875, 0.375, 0.138], ["Ge", 0.625, 0.625, 0.138], ["Ge", 0.875, 0.875, 0.138], ["Ge", 0.0, 0.0006, 0.0921], ["Ge", 0.2596, 0.2408, 0.0917], ["Ge", 0.0035, 0.4959, 0.0897], ["Ge", 0.2565, 0.7459, 0.0912], ["Ge", 0.4973, 0.0012, 0.0906], ["Ge", 0.7587, 0.25, 0.0896], ["Ge", 0.5036, 0.4953, 0.092], ["Ge", 0.7575, 0.7454, 0.0948], ["Ge", 0.1394, 0.3671, 0.0472], ["Ge", 0.3815, 0.1243, 0.0396], ["Ge", 0.1264, 0.8727, 0.0494], ["Ge", 0.3852, 0.6211, 0.045], ["Ge", 0.6356, 0.3813, 0.0442], ["Ge", 0.8877, 0.1277, 0.0421], ["Ge", 0.6337, 0.872, 0.0526], ["Ge", 0.8725, 0.6231, 0.0457], ["Ge", 0.0403, 0.2414, 0.9933], ["Ge", 0.2249, 0.009, 0.9991], ["Ge", 0.0017, 0.7483, 0.0027], ["Ge", 0.2913, 0.4593, 0.0012], ["Ge", 0.5215, 0.2542, 0.9956], ["Ge", 0.7392, 0.0031, 0.0012], ["Ge", 0.5512, 0.7181, 0.007], ["Ge", 0.7052, 0.5559, 0.0002], ["La", 0.5919, 0.8265, 0.5665], ["O", 0.6292, 0.9021, 0.6463], ["Hf", 0.6366, 0.1517, 0.5562], ["O", 0.4988, 0.7656, 0.9563], ["O", 0.1457, 0.4118, 0.8692], ["O", 0.89, 0.8623, 0.4823], ["O", 0.0074, 0.6586, 0.8071], ["O", 0.7844, 0.3547, 0.7941], ["O", 0.1364, 0.6106, 0.6866], ["Hf", 0.1227, 0.5312, 0.8195], ["O", 0.0334, 0.3322, 0.9465], ["O", 0.8798, 0.8369, 0.6083], ["O", 0.6801, 0.4487, 0.8637], ["Hf", 0.5749, 0.8638, 0.9044], ["O", 0.6234, 0.7164, 0.8763], ["O", 0.1914, 0.8388, 0.5886], ["Hf", 0.0751, 0.5105, 0.9189], ["La", 0.3725, 0.3289, 0.5581], ["Hf", 0.4515, 0.9483, 0.6591], ["O", 0.826, 0.9507, 0.6974], ["O", 0.2517, 0.495, 0.5716], ["Hf", 0.4745, 0.5861, 0.623], ["O", 0.2382, 0.5013, 0.9498], ["O", 0.738, 0.0962, 0.787], ["O", 0.4045, 0.0622, 0.7934], ["O", 0.6351, 0.6557, 0.6095], ["La", 0.2788, 0.97, 0.7431], ["O", 0.3782, 0.374, 0.478], ["O", 0.5381, 0.4299, 0.6081], ["Hf", 0.6685, 0.1223, 0.9225], ["O", 0.1111, 0.1233, 0.7218], ["O", 0.7667, 0.6124, 0.815], ["O", 0.073, 0.9695, 0.5179], ["O", 0.2722, 0.8463, 0.7992], ["Hf", 0.8039, 0.9705, 0.6329], ["O", 0.7032, 0.8416, 0.7672], ["O", 0.0885, 0.9239, 0.6739], ["La", 0.4627, 0.4016, 0.8919], ["O", 0.2098, 0.2224, 0.7976], ["O", 0.2162, 0.0134, 0.8652], ["Hf", 0.5925, 0.9862, 0.7758], ["O", 0.3673, 0.3351, 0.736], ["O", 0.957, 0.5788, 0.5212], ["O", 0.5029, 0.9155, 0.7258], ["La", 0.0937, 0.8444, 0.8375], ["La", 0.3585, 0.5378, 0.728], ["O", 0.0621, 0.648, 0.9652], ["O", 0.7431, 0.2723, 0.5876], ["O", 0.2572, 0.9038, 0.9611], ["O", 0.1966, 0.7184, 0.5057], ["O", 0.3392, 0.4398, 0.6553], ["La", 0.9855, 0.7741, 0.5502], ["Hf", 0.823, 0.2715, 0.6462], ["Hf", 0.639, 0.4821, 0.7942], ["Hf", 0.858, 0.7443, 0.7833], ["O", 0.4249, 0.9254, 0.5969], ["La", 0.7155, 0.4868, 0.5708], ["O", 0.6739, 0.214, 0.4982], ["O", 0.3648, 0.8859, 0.4835], ["O", 0.142, 0.1295, 0.9725], ["Hf", 0.8352, 0.3515, 0.8548], ["O", 0.7218, 0.7235, 0.5169], ["O", 0.7683, 0.2041, 0.8772], ["Hf", 0.0541, 0.2349, 0.7714], ["O", 0.7181, 0.0109, 0.5764], ["O", 0.5185, 0.029, 0.5188], ["O", 0.8328, 0.6569, 0.726], ["Hf", 0.7643, 0.6145, 0.8844], ["O", 0.686, 0.2104, 0.6783], ["O", 0.2493, 0.1773, 0.5939], ["O", 0.3786, 0.0966, 0.6776], ["O", 0.0775, 0.3699, 0.6529], ["Hf", 0.1694, 0.7754, 0.6512], ["Hf", 0.8668, 0.9098, 0.92], ["Hf", 0.8618, 0.058, 0.8347], ["O", 0.9707, 0.2346, 0.8352], ["O", 0.4044, 0.5879, 0.8851], ["La", 0.4275, 0.7121, 0.8258], ["O", 0.2718, 0.5771, 0.7948], ["La", 0.659, 0.7473, 0.701], ["O", 0.5513, 0.176, 0.7532], ["O", 0.4343, 0.6795, 0.5635], ["O", 0.2641, 0.1922, 0.5079], ["La", 0.9482, 0.496, 0.7066], ["O", 0.9785, 0.0136, 0.8852], ["O", 0.8209, 0.0751, 0.9552], ["O", 0.4992, 0.3789, 0.8153], ["O", 0.3055, 0.6591, 0.6317], ["O", 0.9766, 0.0692, 0.7824], ["O", 0.5029, 0.6251, 0.6845], ["O", 0.8861, 0.8831, 0.825], ["O", 0.5155, 0.041, 0.9071], ["La", 0.2785, 0.0127, 0.5503], ["O", 0.6207, 0.1083, 0.9911], ["La", 0.1439, 0.1944, 0.8811], ["O", 0.5768, 0.2727, 0.9405], ["Hf", 0.72, 0.2458, 0.7444], ["O", 0.6366, 0.4, 0.7356], ["O", 0.9165, 0.1184, 0.6352], ["Hf", 0.4013, 0.2455, 0.7899], ["O", 0.3139, 0.8492, 0.6803], ["O", 0.3961, 0.8463, 0.8867], ["O", 0.5304, 0.6068, 0.7733], ["O", 0.8905, 0.2747, 0.7165], ["O", 0.7307, 0.548, 0.9449], ["Hf", 0.1816, 0.5023, 0.6343], ["Hf", 0.981, 0.978, 0.7229], ["O", 0.4072, 0.3708, 0.9798], ["La", 0.4825, 0.2777, 0.672], ["O", 0.8475, 0.3859, 0.4895], ["Hf", 0.3885, 0.0201, 0.8581], ["O", 0.9316, 0.8715, 0.9798], ["O", 0.0138, 0.8401, 0.7562], ["O", 0.5594, 0.4699, 0.5185], ["O", 0.8312, 0.4445, 0.6449], ["O", 0.3739, 0.2082, 0.8615], ["O", 0.5002, 0.1955, 0.591], ["O", 0.9173, 0.4902, 0.8838], ["O", 0.8741, 0.7445, 0.9002], ["O", 0.0547, 0.4176, 0.7724], ["Hf", 0.2616, 0.6744, 0.5646], ["O", 0.5373, 0.9191, 0.8319], ["La", 0.1262, 0.1664, 0.6476], ["La", 0.2985, 0.7162, 0.9335], ["O", 0.7321, 0.9798, 0.8805], ["O", 0.6962, 0.8962, 0.955], ["O", 0.14, 0.643, 0.8792], ["O", 0.0955, 0.6468, 0.6035]]}, "structure_after_r2scan": {"lattice_angstrom": [[11.361, 0.0, 0.0], [0.0, 11.361, 0.0], [0.0, 0.0, 30.87]], "sites_fractional": [["Ge", 0.9966, 0.9737, 0.4634], ["Ge", 0.2803, 0.2683, 0.4592], ["Ge", 0.9584, 0.4966, 0.4695], ["Ge", 0.2673, 0.7722, 0.4559], ["Ge", 0.4808, 0.9882, 0.4632], ["Ge", 0.7639, 0.2746, 0.4599], ["Ge", 0.5008, 0.4743, 0.4662], ["Ge", 0.762, 0.7682, 0.4631], ["Ge", 0.1206, 0.385, 0.4225], ["Ge", 0.3818, 0.1277, 0.4123], ["Ge", 0.1268, 0.8767, 0.4103], ["Ge", 0.3863, 0.621, 0.4189], ["Ge", 0.6265, 0.3762, 0.4117], ["Ge", 0.8823, 0.1266, 0.4196], ["Ge", 0.6228, 0.8786, 0.4166], ["Ge", 0.8664, 0.6253, 0.4145], ["Ge", 0.0049, 0.2534, 0.3721], ["Ge", 0.2522, 0.0041, 0.3676], ["Ge", 0.9978, 0.747, 0.3688], ["Ge", 0.2495, 0.5023, 0.3724], ["Ge", 0.5042, 0.2507, 0.3671], ["Ge", 0.7529, 0.0043, 0.3715], ["Ge", 0.5024, 0.7488, 0.3702], ["Ge", 0.7485, 0.5022, 0.3674], ["Ge", 0.125, 0.125, 0.322], ["Ge", 0.375, 0.375, 0.322], ["Ge", 0.125, 0.625, 0.322], ["Ge", 0.375, 0.875, 0.322], ["Ge", 0.625, 0.125, 0.322], ["Ge", 0.875, 0.375, 0.322], ["Ge", 0.625, 0.625, 0.322], ["Ge", 0.875, 0.875, 0.322], ["Ge", 0.0, 0.0, 0.276], ["Ge", 0.25, 0.25, 0.276], ["Ge", 0.0, 0.5, 0.276], ["Ge", 0.25, 0.75, 0.276], ["Ge", 0.5, 0.0, 0.276], ["Ge", 0.75, 0.25, 0.276], ["Ge", 0.5, 0.5, 0.276], ["Ge", 0.75, 0.75, 0.276], ["Ge", 0.125, 0.375, 0.23], ["Ge", 0.375, 0.125, 0.23], ["Ge", 0.125, 0.875, 0.23], ["Ge", 0.375, 0.625, 0.23], ["Ge", 0.625, 0.375, 0.23], ["Ge", 0.875, 0.125, 0.23], ["Ge", 0.625, 0.875, 0.23], ["Ge", 0.875, 0.625, 0.23], ["Ge", 0.0, 0.25, 0.184], ["Ge", 0.25, 0.0, 0.184], ["Ge", 0.0, 0.75, 0.184], ["Ge", 0.25, 0.5, 0.184], ["Ge", 0.5, 0.25, 0.184], ["Ge", 0.75, 0.0, 0.184], ["Ge", 0.5, 0.75, 0.184], ["Ge", 0.75, 0.5, 0.184], ["Ge", 0.125, 0.125, 0.138], ["Ge", 0.375, 0.375, 0.138], ["Ge", 0.125, 0.625, 0.138], ["Ge", 0.375, 0.875, 0.138], ["Ge", 0.625, 0.125, 0.138], ["Ge", 0.875, 0.375, 0.138], ["Ge", 0.625, 0.625, 0.138], ["Ge", 0.875, 0.875, 0.138], ["Ge", 0.9957, 0.0025, 0.0919], ["Ge", 0.2559, 0.2424, 0.0913], ["Ge", 0.9997, 0.4977, 0.0906], ["Ge", 0.2493, 0.7501, 0.0909], ["Ge", 0.496, 0.0017, 0.0902], ["Ge", 0.7545, 0.252, 0.0894], ["Ge", 0.4994, 0.4957, 0.0917], ["Ge", 0.7527, 0.7494, 0.0945], ["Ge", 0.1279, 0.3648, 0.0469], ["Ge", 0.3729, 0.121, 0.0388], ["Ge", 0.1143, 0.871, 0.0471], ["Ge", 0.3733, 0.6189, 0.0449], ["Ge", 0.6269, 0.3782, 0.0429], ["Ge", 0.878, 0.1257, 0.0411], ["Ge", 0.6273, 0.8712, 0.0494], ["Ge", 0.8648, 0.6205, 0.0466], ["Ge", 0.0288, 0.2378, 0.993], ["Ge", 0.2144, 0.0069, 0.9977], ["Ge", 0.988, 0.742, 0.0009], ["Ge", 0.2758, 0.4564, 0.0004], ["Ge", 0.5081, 0.2513, 0.9952], ["Ge", 0.7311, 0.0056, 0.9996], ["Ge", 0.5368, 0.715, 0.0069], ["Ge", 0.6943, 0.5568, 0.0024], ["La", 0.578, 0.828, 0.5679], ["O", 0.6006, 0.8951, 0.647], ["Hf", 0.6254, 0.1532, 0.5578], ["O", 0.4797, 0.7525, 0.9558], ["O", 0.1228, 0.4087, 0.8666], ["O", 0.8881, 0.861, 0.4727], ["O", 0.9716, 0.6554, 0.7991], ["O", 0.7515, 0.3391, 0.795], ["O", 0.0998, 0.5931, 0.6834], ["Hf", 0.0897, 0.5326, 0.8177], ["O", 0.0128, 0.3269, 0.9457], ["O", 0.843, 0.8317, 0.606], ["O", 0.6505, 0.4356, 0.8659], ["Hf", 0.5464, 0.8526, 0.9022], ["O", 0.5958, 0.7025, 0.8757], ["O", 0.162, 0.8276, 0.5857], ["Hf", 0.0524, 0.4999, 0.9169], ["La", 0.3343, 0.3126, 0.5662], ["Hf", 0.4211, 0.9407, 0.6576], ["O", 0.8058, 0.9189, 0.7001], ["O", 0.2055, 0.4823, 0.5663], ["Hf", 0.4422, 0.5837, 0.6186], ["O", 0.2174, 0.4886, 0.9484], ["O", 0.6894, 0.0844, 0.7885], ["O", 0.3828, 0.0564, 0.7922], ["O", 0.6032, 0.6536, 0.6097], ["La", 0.2492, 0.9543, 0.743], ["O", 0.3854, 0.3725, 0.4827], ["O", 0.5042, 0.4288, 0.6026], ["Hf", 0.6394, 0.1045, 0.9209], ["O", 0.0825, 0.1122, 0.722], ["O", 0.7285, 0.5915, 0.8148], ["O", 0.0561, 0.9698, 0.5152], ["O", 0.2695, 0.8573, 0.8083], ["Hf", 0.7786, 0.9622, 0.6377], ["O", 0.6547, 0.8219, 0.7691], ["O", 0.0536, 0.9122, 0.6703], ["La", 0.4274, 0.3868, 0.8927], ["O", 0.1778, 0.2142, 0.7947], ["O", 0.1798, 0.0048, 0.8659], ["Hf", 0.5539, 0.9733, 0.7757], ["O", 0.3366, 0.3318, 0.7358], ["O", 0.9661, 0.586, 0.5142], ["O", 0.4693, 0.9043, 0.7232], ["La", 0.0654, 0.8366, 0.8357], ["La", 0.3108, 0.5288, 0.7232], ["O", 0.0495, 0.6444, 0.9625], ["O", 0.7306, 0.2714, 0.59], ["O", 0.2429, 0.9018, 0.9594], ["O", 0.1905, 0.7246, 0.5016], ["O", 0.2861, 0.4069, 0.6484], ["La", 0.9544, 0.7766, 0.5492], ["Hf", 0.8174, 0.2718, 0.6492], ["Hf", 0.6017, 0.4638, 0.793], ["Hf", 0.8053, 0.729, 0.7867], ["O", 0.4038, 0.9176, 0.5942], ["La", 0.6948, 0.4798, 0.5781], ["O", 0.673, 0.2196, 0.4999], ["O", 0.3594, 0.8891, 0.4782], ["O", 0.1307, 0.1281, 0.9716], ["Hf", 0.803, 0.3392, 0.8554], ["O", 0.7299, 0.7435, 0.5174], ["O", 0.7381, 0.1895, 0.8758], ["Hf", 0.0182, 0.2341, 0.7692], ["O", 0.6952, 0.0111, 0.5804], ["O", 0.5215, 0.0219, 0.5161], ["O", 0.7979, 0.6584, 0.7277], ["Hf", 0.7355, 0.6007, 0.8847], ["O", 0.6758, 0.1991, 0.6782], ["O", 0.2188, 0.1528, 0.5905], ["O", 0.3481, 0.0899, 0.6743], ["O", 0.0234, 0.3502, 0.6437], ["Hf", 0.1366, 0.7657, 0.648], ["Hf", 0.8368, 0.8975, 0.9169], ["Hf", 0.8283, 0.051, 0.8311], ["O", 0.9427, 0.2264, 0.834], ["O", 0.3758, 0.5748, 0.8845], ["La", 0.4022, 0.6972, 0.8252], ["O", 0.2335, 0.5842, 0.7903], ["La", 0.6167, 0.7342, 0.7017], ["O", 0.519, 0.1724, 0.7467], ["O", 0.3996, 0.6727, 0.5607], ["O", 0.2584, 0.1855, 0.5055], ["La", 0.915, 0.5001, 0.7104], ["O", 0.9444, 0.9906, 0.8781], ["O", 0.8046, 0.0651, 0.9507], ["O", 0.4651, 0.3661, 0.8158], ["O", 0.2672, 0.6385, 0.6282], ["O", 0.9123, 0.0887, 0.7724], ["O", 0.4614, 0.6087, 0.6816], ["O", 0.8675, 0.8878, 0.8058], ["O", 0.4864, 0.0296, 0.9024], ["La", 0.2581, 0.9964, 0.5474], ["O", 0.6084, 0.1053, 0.9902], ["La", 0.1211, 0.1905, 0.8782], ["O", 0.5514, 0.2596, 0.9385], ["Hf", 0.6946, 0.2301, 0.7443], ["O", 0.6111, 0.3853, 0.7344], ["O", 0.8935, 0.1062, 0.6395], ["Hf", 0.3636, 0.2359, 0.7903], ["O", 0.2837, 0.8376, 0.6755], ["O", 0.3682, 0.8308, 0.8875], ["O", 0.4986, 0.5895, 0.77], ["O", 0.8696, 0.2829, 0.7172], ["O", 0.7262, 0.5517, 0.9472], ["Hf", 0.1343, 0.4855, 0.6293], ["Hf", 0.9596, 0.9679, 0.7256], ["O", 0.3916, 0.3673, 0.9797], ["La", 0.4626, 0.2662, 0.6777], ["O", 0.8575, 0.3818, 0.485], ["Hf", 0.3504, 0.9952, 0.8548], ["O", 0.9053, 0.8516, 0.975], ["O", 0.0654, 0.8702, 0.7588], ["O", 0.5835, 0.5004, 0.5113], ["O", 0.7961, 0.4476, 0.6474], ["O", 0.3341, 0.1982, 0.8596], ["O", 0.4825, 0.1891, 0.5894], ["O", 0.8924, 0.4801, 0.8815], ["O", 0.8438, 0.7416, 0.8866], ["O", 0.0287, 0.4153, 0.7707], ["Hf", 0.2266, 0.66, 0.5614], ["O", 0.5055, 0.9003, 0.8311], ["La", 0.1037, 0.1495, 0.6482], ["La", 0.2746, 0.7058, 0.9341], ["O", 0.7064, 0.964, 0.8749], ["O", 0.6662, 0.9012, 0.9505], ["O", 0.1086, 0.6373, 0.8756], ["O", 0.0566, 0.6408, 0.6005]]}, "definitions": "The barrier for holes is the channel's valence edge less the insulator's, and that for electrons is the insulator's conduction edge less the channel's. By our own rule, the glass's valence edge passes over one filled level for every 20 anions, which in oxides usually puts it 0.2 to 0.7 eV under the highest, and with nitrogen can put it further. Its conduction edge passes over up to as many empty levels that are spread over fewer than ten atoms.", "run_times": ["r²SCAN and HSE06 on the channel's crystal in our DFT code (8 atoms): 44 s on 16 vCPUs (Intel Xeon).", "melt, quench and vibrations of the glass with PET-MAD, 6 runs (98 atoms): 1,473 to 1,861 s each on 4 vCPUs (AMD EPYC).", "r²SCAN relaxation of the glass in our DFT code, 6 runs (98 atoms): 194 to 507 s each on 16 vCPUs (AMD EPYC, Intel Xeon).", "levels of the glass in our DFT code, once with HSE06 and twice with dielectric-dependent PBE0, 6 runs (98 atoms): 481 to 1,260 s each on 16 vCPUs (AMD EPYC, Intel Xeon).", "melt and quench of the insulator on the channel with PET-MAD, 10 runs (216 atoms): 519 to 1,538 s each on 16 vCPUs (AMD EPYC, Intel Xeon).", "r²SCAN relaxation of the stack in our DFT code, 10 runs (216 atoms): 278 to 706 s each on 16 vCPUs (AMD EPYC, Intel Xeon)."]}